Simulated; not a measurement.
{"formula": "HfRh2Ag", "space_group": "P4/mmm", "property": "relaxed structure and formation energy", "method": {"name": "r²SCAN", "program": "dft", "known_error": "On alloys and other crystals with few anions or none in our tests, it missed measured formation enthalpies by 0.05 eV per atom and volumes by 1.5% on average. Its competing phases and elements may have used any of our builds. Put on one zero, their energies agreed within 0.13 meV per atom in nine of ten, but about one magnetic run in fifty ended in another state."}, "notes": ["A learned potential took the relaxation's first steps, and DFT finished it. No distortion of lower symmetry was looked for, except any that an order of spins or orbitals brings, so the crystal may be unstable against one.", "The values with spin–orbit coupling rest on a further run, with no atom moved. All the others leave it out.", "The hull is built from a list of measured and predicted phases of these elements, in the same method. Most of those were relaxed by a learned potential and then loosely by DFT, which in a few left the potential's cell as it was.", "In our tests the cohesive energies of 22 transition metals missed by 0.4 eV per atom on average, and a compound carries its elements' errors in proportion.", "The states at the Fermi level are averaged over about 0.1 eV.", "The formation energy is relative to hcp Hf, fcc Rh and fcc Ag.", "Our list of phases has no other structure of this formula, so none was compared."], "structure": {"cell": {"a": 4.119, "c": 3.716}, "sites": [["Hf", "1a", 0, 0, 0], ["Rh", "2e", 0, 0.5, 0.5], ["Ag", "1c", 0.5, 0.5, 0]], "relaxed_in": "r²SCAN", "before_relaxation": {"source": "a calculated one from the Alexandria database", "space_group": "P4/mmm", "cell": {"a": 4.153, "c": 3.743}, "sites": [["Hf", "1a", 0, 0, 0], ["Rh", "2e", 0, 0.5, 0.5], ["Ag", "1c", 0.5, 0.5, 0]]}}, "values": {"formation_energy_eV_per_atom": -0.562, "energy_above_hull_meV_per_atom": 106, "cohesive_energy_eV_per_atom": 5.59, "band_gap_eV": 0.0, "states_at_fermi_level_per_eV_per_atom": 0.85, "unenhanced_sommerfeld_coefficient_mJ_per_K2_per_mol_of_atoms": 2.0, "density_g_per_cm3": 12.96, "volume_Å3_per_atom": 15.76, "magnetic_order": "none", "formation_energy_with_spin_orbit_eV_per_atom": -0.564, "band_gap_with_spin_orbit_eV": 0.0, "states_at_fermi_level_with_spin_orbit_per_eV_per_atom": 0.84, "dimensions_of_bonding": 3, "is_polar": false, "nearest_neighbours_Å": {"Hf–Rh": 2.77, "Rh–Ag": 2.77}, "neighbours": {"Hf": "8 Rh at 2.77 Å and 4 Ag at 2.91 Å [cuboctahedron]", "Rh": "4 Hf at 2.77 Å, 4 Ag at 2.77 Å and 4 Rh at 2.91 Å [cuboctahedron]", "Ag": "8 Rh at 2.77 Å and 4 Hf at 2.91 Å [cuboctahedron]"}, "shortest_distances_of_other_pairs_Å": {"Hf–Hf": 3.72, "Ag–Ag": 3.72}, "lowest_mixture_of_other_formulas": [{"formula": "Hf3Rh5", "space_group": "Pbam", "share_of_atoms": 0.5, "formation_energy_eV_per_atom": -0.945, "structure_is_from": "the Materials Project"}, {"formula": "HfRh3", "space_group": "Pm-3m", "share_of_atoms": 0.25, "formation_energy_eV_per_atom": -0.779, "structure_is_from": "the Materials Project"}, {"formula": "Ag", "share_of_atoms": 0.25}], "energy_above_that_mixture_meV_per_atom": 106}, "notes_on_the_results": {"notes": ["No lower state came from starting with parallel or opposed spins."]}, "run_times": {"relaxation_and_ground_state": ["The learned potential PET-MAD, first guess at the structure, which DFT may not use (4 atoms): 14 s on 4 vCPUs (AMD EPYC).", "r²SCAN single point, 11 runs: from 4 s (4 atoms, 490 k-points, light settings) to 14 s (8 atoms, 288 k-points, spin-polarised, light settings) on 4 vCPUs, summing to 91 s.", "r²SCAN relaxation (4 atoms, 588 k-points, 5 steps): 7 s on 4 vCPUs (AMD EPYC).", "r²SCAN relaxation (4 atoms, 3,380 k-points, 5 steps): 12 s on 16 vCPUs (Intel Xeon).", "r²SCAN single point with band energies (4 atoms, 686 k-points, bands at 312 k-points): 12 s on 4 vCPUs (AMD EPYC).", "r²SCAN single point with density of states (4 atoms, 2,304 k-points): 12 s on 4 vCPUs (AMD EPYC).", "r²SCAN+SOC single point with density of states (4 atoms, 2,304 k-points): 11 s on 16 vCPUs (AMD EPYC).", "Together these used 15 vCPU-minutes."]}}